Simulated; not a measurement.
{"formula": "RbBaScSi3O9", "space_group": "P2_1/c", "property": "point defect", "of": {"defect": "La on Ba's site"}, "method": {"name": "HSE06 supercell at one k-point, with the atoms held where r²SCAN left them after a search in PBEsol, and corrected for its size", "program": "VASP 6.6.1, with our DFT code for the band gap and the permittivities, and pydefect 0.10.1 for the correction"}, "notes": ["Charges from +1 to −1 were calculated, in a supercell of 120 atoms whose images lie 12.4 Å apart. There, at one mean-value k-point, away from Γ, VASP relaxed eleven defect structures with PBEsol, and then, with r²SCAN, the best at each charge that the defect held. A relaxation stops, often at its first step in the second functional, once it is predicted to gain under 4 meV more in the first or 8 meV in the second, and that gain is counted. One that runs out of steps may have up to 50 meV left. The size correction (after Kumagai and Oba) uses a static permittivity of 8.5 to 10.1 by axis.", "Where La has a partly filled d or f shell, its levels are less sure, since its structures and spins come from semilocal functionals, and a hybrid too can misplace such a shell.", "Only the nearest neighbours are listed, so longer bonds may be left out.", "The remaining notes are on the crystal's structure and ground state.", "The gap in r²SCAN is typically 20 to 30% too narrow, by our tests."], "caution": "Some of these results are doubtful; see the notes after them.", "values": {"host_band_gap_eV": 6.5, "stable_charges": null, "transition_levels": [{"charges": "+1/0", "above_valence_band_eV": null, "below_conduction_band_eV": null}]}, "structure": {"cell": {"a": 6.97, "b": 10.226, "c": 13.758, "beta": 120.36}, "sites": [["Rb", "4e", 0.1648, 0.0537, 0.4207], ["Ba", "4e", 0.1711, 0.0588, 0.9122], ["Sc", "4e", 0.4777, 0.5039, 0.7343], ["Si", "4e", 0.1155, 0.2482, 0.6229], ["Si", "4e", 0.2503, 0.7465, 0.816], ["Si", "4e", 0.3698, 0.7357, 0.058], ["O", "4e", 0.0092, 0.2478, 0.2067], ["O", "4e", 0.0998, 0.7149, 0.0048], ["O", "4e", 0.1939, 0.1072, 0.1107], ["O", "4e", 0.2408, 0.6297, 0.7364], ["O", "4e", 0.2793, 0.1275, 0.6536], ["O", "4e", 0.3014, 0.6069, 0.295], ["O", "4e", 0.4097, 0.706, 0.9498], ["O", "4e", 0.44, 0.6132, 0.5899], ["O", "4e", 0.4945, 0.1252, 0.352]], "relaxed_in": "r²SCAN", "starting_structure": "a measured one from the Crystallography Open Database"}, "ground_state": {"method": "r²SCAN", "program": "our DFT code", "energy_above_hull_meV_per_atom": 0, "magnetic_order": "none"}, "notes_on_the_results": {"notes": ["VASP then ran HSE06 on three of the defect's structures and on the perfect cell, with the atoms held. Those are the states that were stable in r²SCAN or might become so, with any other spin that lay lowest in PBEsol but that neither of the two could hold, and the hybrid hasn't tested any other charge. The valence-band top is the perfect cell's highest level, moved by r²SCAN's step from its k-point to the true top, and the gap of 6.5 eV is HSE06's by our DFT code.", "The study in r²SCAN has these doubts. At a charge of 0 the electron settles on La, whose empty 4f levels r²SCAN puts too low, so that charge's energy and levels aren't settled. Whether a charge more negative than 0 is stable isn't known, since that turns on an energy that this method can't give. The hybrid ran only on its structures, so a level beside a charge of 0 isn't settled here either.", "As the Fermi level rises through the gap, the defect's charge seems to go from +1 to 0. (+1/0) isn't settled, and came out 5.46 eV above the valence-band top and 1.04 eV below the conduction-band bottom. No negative state was found to be stable in the gap (though the crossing (0/−1) lies only 0.03 eV inside the conduction band).", "Counting from the valence-band top, the study from r²SCAN's energies, in the same gap, has (+1/0) at 5.44 eV; (0/−1) at 6.49 eV. Not all of that study's levels are settled.", "At a charge of +1, it has 7 O at 2.48 to 3.26 Å, where Ba had 7 O at 2.65 to 3.16 Å. At a charge of 0, with one unpaired electron and 77% of the atoms' spin on one La, it has 6 O at 2.54 to 2.69 Å, where Ba had 7 O at 2.65 to 3.16 Å (of which 1 O is now 3.56 Å away).", "HSE06 often makes so wide a gap too narrow, by a few tenths of an eV or, in the widest, by over 2 eV, so levels may lie further from one edge or both than is given, and one just inside the true gap may be missed."], "on_the_method": {"known_error": "Twenty donors' levels were 0.13 eV from measured ones on average, but the eight deeper than 0.1 eV were 0.3 off and the worst 1.2."}}, "run_times": {"this_property": ["Our DFT code, r²SCAN single point (60 atoms, 12 k-points): 15 s on 16 vCPUs (Intel Xeon).", "Our DFT code, HSE06 single point with band energies (60 atoms, 8 k-points, bands at 1 k-point): 5.2 min on 32 vCPUs (Intel Xeon).", "Our DFT code, r²SCAN single point with band energies (60 atoms, 36 k-points, bands at 4 k-points): 16 s on 16 vCPUs (AMD EPYC).", "Our DFT code, r²SCAN DFPT Γ-point phonons, permittivity and Born charges with their ground state (60 atoms, 12 k-points, further k-points of its own for the field's response): 4.9 min on 16 vCPUs (Intel Xeon).", "pydefect, finite-size charge corrections, 12 runs: 2 to 3 s each on 4 vCPUs, summing to 26 s.", "Its runs, timed or not, include those on the perfect crystal, and the semilocal search for the defect's structures."]}}